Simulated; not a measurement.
{"formula": "BiTeO4F", "space_group": "C2/m", "property": "relaxed structure and formation energy", "method": {"name": "r²SCAN", "program": "dft", "known_error": "On oxides and halides in our tests, it missed measured formation enthalpies by 0.07 eV per atom and volumes by 1% on average. Its competing phases and elements may have used any of our builds. Put on one zero, their energies agreed within 0.13 meV per atom in nine of ten, but about one magnetic run in fifty ended in another state."}, "notes": ["A learned potential took the relaxation's first steps, and DFT finished it. No distortion of lower symmetry was looked for, except any that an order of spins or orbitals brings, so the crystal may be unstable against one.", "The values with spin–orbit coupling rest on a further run, with no atom moved. All the others leave it out. In our tests on four compounds of Pb, formation energies lay 0.12 eV per atom below measured enthalpies on average without the coupling, and 0.03 below with it.", "The hull is built from a list of measured and predicted phases of these elements, in the same method. Most of those were relaxed by a learned potential and then loosely by DFT, which in a few left the potential's cell as it was.", "Without spin–orbit coupling, which lowers free atoms of Tl, Pb, Bi and Po, the cohesive energy is too high.", "A label such as O1 counts that element's sites, in the structure's order.", "Our list of phases has no other structure of this formula, so none was compared.", "With spin–orbit coupling a gap in r²SCAN is usually too narrow, so it needn't be nearer the real one than the gap without."], "structure": {"cell": {"a": 9.622, "b": 7.41, "c": 7.114, "beta": 106.3}, "sites": [["Bi", "4i", 0.2, 0, 0.1308], ["Te", "4i", 0.3516, 0, 0.7062], ["O", "4i", 0.2223, 0, 0.4648], ["O", "4i", 0.4599, 0, 0.2865], ["O", "8j", 0.1889, 0.3136, 0.1485], ["F", "4i", 0.0209, 0, 0.8316]], "relaxed_in": "r²SCAN", "before_relaxation": {"source": "a calculated one from the Alexandria database", "space_group": "C2/m", "cell": {"a": 9.694, "b": 7.481, "c": 7.19, "beta": 106.38}, "sites": [["Bi", "4i", 0.2014, 0, 0.1274], ["Te", "4i", 0.35, 0, 0.7072], ["O", "4i", 0.2207, 0, 0.4644], ["O", "4i", 0.46, 0, 0.2843], ["O", "8j", 0.1921, 0.3149, 0.1445], ["F", "4i", 0.0219, 0, 0.8329]]}}, "values": {"formation_energy_eV_per_atom": -1.256, "energy_above_hull_meV_per_atom": 138, "cohesive_energy_eV_per_atom": 3.65, "band_gap_eV": 2.77, "gap_is_direct": true, "least_direct_gap_eV": 2.77, "density_g_per_cm3": 5.72, "volume_Å3_per_atom": 17.39, "magnetic_order": "none", "formation_energy_with_spin_orbit_eV_per_atom": -1.163, "band_gap_with_spin_orbit_eV": 2.56, "least_direct_gap_with_spin_orbit_eV": 2.56, "dimensions_of_bonding": 3, "is_polar": false, "nearest_neighbours_Å": {"Te–O": 1.8, "Bi–F": 2.22}, "neighbours": {"Bi": "2 F at 2.22 and 2.33 Å and 6 O (3 at 2.33, 1 at 2.43 and 2 at 2.86 Å)", "Te": "4 O (1 at 1.80, 1 at 1.82 and 2 at 1.83 Å) [TeO₄ tetrahedron, angles 98 to 116°]", "O1": "1 Te at 1.82 Å and 1 Bi at 2.33 Å (Te–O–Bi 144°)", "O2": "1 Te at 1.80 Å and 1 Bi at 2.43 Å (Te–O–Bi 156°)", "O3": "1 Te at 1.83 Å and 2 Bi at 2.33 and 2.86 Å", "F": "2 Bi at 2.22 and 2.33 Å (112° apart)"}, "shortest_distances_of_other_pairs_Å": {"Bi–Bi": 3.78}, "lowest_mixture_of_other_formulas": [{"formula": "Bi2TeO6", "space_group": "P2_1/c", "share_of_atoms": 0.429, "formation_energy_eV_per_atom": -1.263, "structure_is_from": "our own calculations"}, {"formula": "TeO3", "space_group": "R-3c", "share_of_atoms": 0.381, "formation_energy_eV_per_atom": -0.932, "structure_is_from": "the Materials Project"}, {"formula": "BiF3", "space_group": "Pnma", "share_of_atoms": 0.191, "formation_energy_eV_per_atom": -2.612}], "energy_above_that_mixture_meV_per_atom": 138}, "notes_on_the_results": {"notes": ["Through its 6 O and 2 F, Bi shares edges with 3 Bi and 1 Te, and corners with 4 Te. Through its 4 O, Te shares an edge with 1 Bi, and corners with 4 Bi.", "The formation energy is relative to rhombohedral Bi, trigonal Te, O₂ molecules and F₂ molecules.", "No moments survive from a start with parallel spins.", "The band gap is direct, at a point near k = (0.02, 0.5, −0.5). Here k is in the reciprocal axes of the conventional cell.", "Without spin–orbit coupling, a wide gap in r²SCAN of an oxide of Bi is typically within about 10% of the measured edge of absorption."]}, "run_times": {"relaxation_and_ground_state": ["The learned potential PET-MAD, first guess at the structure, which DFT may not use (14 atoms): 13 s on 4 vCPUs (Intel Xeon).", "r²SCAN single point, 2 runs (14 atoms): 9 s (30 k-points) and 15 s (45 k-points, spin-polarised) on 4 vCPUs (AMD EPYC).", "r²SCAN single point (14 atoms, 180 k-points): 8 s on 16 vCPUs (AMD EPYC).", "r²SCAN relaxation (14 atoms, 45 k-points, 8 steps): 10 s on 16 vCPUs (AMD EPYC).", "r²SCAN single point with band energies, 3 runs (14 atoms, 45 k-points): from 7 s (bands at 67 k-points) to 10 s (bands at 61 k-points) on 16 vCPUs (AMD EPYC), summing to 27 s.", "r²SCAN+SOC single point with band energies, 2 runs (14 atoms, 30 k-points): 10 s (bands at 15 k-points) and 11 s (with a search for the band edges over many further k-points) on 16 vCPUs (AMD EPYC).", "Together these used 20 vCPU-minutes."]}}